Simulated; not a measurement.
{"formula": "HfVO4", "space_group": "C2/m", "property": "electric field gradients and quadrupole couplings", "method": {"name": "r²SCAN+U (U = 1 eV on V)", "program": "dft", "known_error": "In our tests on 74 crystals, none a known magnet or with a U, 83 quadrupole couplings lay typically 10% from the measured ones, but small ones can be far off, and in four salts with nearly degenerate d orbitals Fe's Mössbauer splittings were mostly 1.6 to 3 times too large."}, "notes": ["The gradients are for atoms at rest. Vzz is the tensor's principal value of largest size. A coupling is the size of eQVzz/h, for the isotope's tabulated quadrupole moment Q (Stone, IAEA, INDC(NDS)-0833, 2021). A site's number counts its element's sites in the structure's order.", "Spin–orbit coupling is left out, which can move the gradients at and beside Hf. In our tests it moved some heavy elements' by next to nothing, and Bi's in Bi₂Se₃ by over half.", "The gradients are those of the magnetic state, whose order, uneven filling of the orbitals or slight distortion can give a site a gradient or an asymmetry that the structure's symmetry forbids. Where it makes a site's atoms differ, the largest is given. An NQR line leaves out the hyperfine field of that order, which would split it.", "The remaining notes are on the crystal's structure and ground state.", "r²SCAN+U can choose the wrong magnetic order, or give one to a crystal that really has none.", "A U can give moments to a compound with one d electron that really has none, as it does the metal SrVO₃, and VO₂, whose ions really pair."], "caution": "The crystal's structure or ground state is in some doubt; see the notes after the results.", "structure": {"cell": {"a": 12.718, "b": 3.86, "c": 6.651, "beta": 107.38}, "sites": [["Hf", "4i", 0.1049, 0, 0.2097], ["V", "4i", 0.1952, 0, 0.7932], ["O", "4i", 0.0605, 0, 0.8788], ["O", "4i", 0.1287, 0, 0.5346], ["O", "4i", 0.265, 0, 0.1407], ["O", "4i", 0.3465, 0, 0.7681]], "relaxed_in": "r²SCAN+U (U = 1 eV on V)", "starting_structure": "a calculated one from the Alexandria database"}, "values": {"sites": {"Hf": {"Vzz_1e21_V_per_m2": -11.1, "asymmetry": 0.38, "isotope": "177Hf", "quadrupole_coupling_size_MHz": 907, "highest_NQR_line_MHz": 192}, "V": {"Vzz_1e21_V_per_m2": 6.03, "asymmetry": 0.5, "Vzz_axis": "towards a neighbouring O", "isotope": "51V", "quadrupole_coupling_size_MHz": 7.59, "highest_NQR_line_MHz": 1.58}, "O1": {"Vzz_1e21_V_per_m2": 2.82, "asymmetry": 0.07, "isotope": "17O", "quadrupole_coupling_size_MHz": 1.75, "highest_NQR_line_MHz": 0.524}, "O2": {"Vzz_1e21_V_per_m2": -0.89, "asymmetry": 0.22, "isotope": "17O", "quadrupole_coupling_size_MHz": 0.553, "highest_NQR_line_MHz": 0.164}, "O3": {"Vzz_1e21_V_per_m2": 4.15, "asymmetry": 0.76, "isotope": "17O", "quadrupole_coupling_size_MHz": 2.57, "highest_NQR_line_MHz": 0.707}, "O4": {"Vzz_1e21_V_per_m2": 2.23, "asymmetry": 0.74, "isotope": "17O", "quadrupole_coupling_size_MHz": 1.38, "highest_NQR_line_MHz": 0.381}}}, "ground_state": {"method": "r²SCAN+U", "program": "dft", "energy_above_hull_meV_per_atom": 45, "magnetic_order": "ferromagnetic", "kind_of_order_is_decided_in_this_method": false}, "notes_on_the_results": {"notes": ["By Löwdin's projections, V's d orbitals hold 3.16 electrons, and dxy + dx²−y² − (dxz + dyz)/2 − dz² is +0.50, with z along the axis of Vzz. These counts move charge from anions to cations, so they compare only between sites with like neighbours, and to about 0.03 electron. A positive imbalance makes Vzz more positive, but uneven p orbitals, which aren't counted, often outweigh it.", "The remaining notes are on the crystal's structure and ground state.", "The magnetic order is undecided, since the lowest states are too close to rank with confidence.", "The gap depends on the order: in r²SCAN+U and on the same k-points, another state, with opposed spins and no net moment, has a gap that is 0.09 eV wider.", "The electrons with a U may settle in several states, and this is the lowest that a search found in this cell."]}, "run_times": {"this_property": ["r²SCAN+U single point with electric field gradients (12 atoms, 240 k-points, spin-polarised): 24 s on 16 vCPUs (Intel Xeon).", "r²SCAN+U single point (12 atoms, 240 k-points, spin-polarised): 20 s on 16 vCPUs (AMD EPYC).", "Together these used 12 vCPU-minutes."]}}